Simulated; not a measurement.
{"formula": "MgO", "crystal": "MgO", "space_group": "Fm-3m", "property": "how much a point defect lowers the lattice thermal conductivity", "of": {"defect": "Sc on Mg's site", "site": "4a (0, 0, 0)", "charge": 1, "unpaired_electrons": 0, "guest's_distance_from_that_site_in_r²SCAN_Å": 0.0, "masses_amu": {"Sc": 45.0, "Mg": 24.3}, "1e20_per_cm3_as_percent_of_the_atoms": 0.092}, "series": ["Defects on Mg's site in MgO, at a charge of +1, as scatterers of heat", "Sc on Mg's site in MgO, at each charge, as a scatterer of heat", "Sc on Mg's site in different crystals, at a charge of +1, as a scatterer of heat"], "method": {"programs": "VASP 6.6.1 for the forces, phono3py 4.13 for three-phonon scattering and the Boltzmann equation, FourPhonon 1.3 for four-phonon scattering, and our own scripts for the sum over the three lowest branches, isotope scattering (by Tamura's formula), relaxations, force constants and T-matrix", "steps": ["The defect's spin and starting structure were taken from a separate search of ours in VASP, among several structures.", "It was relaxed in r²SCAN in supercells of 64 and 216 sites, and from r²SCAN's structure in HSE06 and in PBEsol in 64, each at that method's own lattice constants, in a uniform background charge. Since one k-point can distort a defect in the small supercell, r²SCAN relaxed it there with 4 symmetric ones, and the force that one alone then leaves was taken out of the other two methods' relaxations. Its distances and stretching constants are given for the large supercell in r²SCAN, and for the small one in the other two.", "In each of those, force constants were calculated for the guest and its first neighbours, and for any far-moved or spin-bearing atoms and their neighbours, by moves of ±0.02 Å, with symmetry used for equivalent atoms. In r²SCAN's small supercell that was done for the nearest 19 atoms, out to about the second neighbours, and every method takes the outer ones' part from there. HSE06 and PBEsol take the change from the small supercell to the large one from r²SCAN. Further out, to about 8 Å, the change in the force constants comes from the defect's strain and the pure crystal's third-order constants.", "Each phonon's rate of scattering is the T-matrix's, which holds to all orders for one defect in an endless crystal (after Mingo and others, 2010). It's averaged over the defect's orientations, multiplied by the concentration, and added to the phonon's other rates. A rate that is given for a frequency is a weighted mean over the phonons within about 12% of it, each scaled to it as the fourth power (or within about 20% and as the square, for the pure crystal's). So near a sharp resonance it can be far from the rate at that very frequency. Mass and bonds interfere, so their separate parts don't add up to the whole. A resonance here is a frequency at which one scattering channel's phase shift rises through an odd multiple of π/2, where that channel scatters as strongly as it can. It may be sharp or very broad, and is counted only if the shift goes on by at least 0.1π before it falls back. The shifts are found with the crystal's spectrum smoothed over about 0.2% of its highest frequency, so a resonance that needs a sharper feature of that spectrum, such as a flat band's edge, isn't counted. In 200 tests on coarser grids of frequencies and wavevectors, 96% gave the same result within 3%. In the others the lowest resonance moved by up to 60%, or was found on only one grid.", "The pure crystal was relaxed in each method, at 0 K and with no thermal expansion. HSE06's was relaxed in r²SCAN with the hybrid's change in the forces and stress added, as found in a supercell of 64 atoms.", "Its harmonic force constants come from moving each atom by ±0.02 Å, in r²SCAN in a supercell of 216 atoms. HSE06's and PBEsol's are those, plus the method's own difference from r²SCAN in 64 atoms. Each supercell has one k-point, away from Γ, and a cutoff of 420 eV. The dipoles' long-range part has VASP's Born charges in PBEsol, and the electronic permittivity in r²SCAN from our DFT code. It's multiplied by 1.01 in HSE06 and 0.92 in PBEsol, as fitted to their distant force constants.", "Its third- and fourth-order constants were fitted to the forces in small, randomly shaken supercells, in r²SCAN and in PBEsol. HSE06 has no fit of its own. It takes r²SCAN's, with the third order multiplied by 0.98, the ratio of the two methods' cubic forces in one shaken supercell.", "The conductivity is the lattice's alone, with three-phonon, four-phonon and natural isotope scattering, and is a mean over directions unless one is named. Relaxation times were summed over a mesh of 29,791 wavevectors, except in the three lowest branches, which our own script summed over 6,000 distinct ones that crowd towards Γ. There the three- and four-phonon rates are interpolated, with the three-phonon ones near Γ calculated on meshes two and four times as fine. For longer waves than were calculated, both are taken to fall as the square of the frequency. What the full solution of the Boltzmann equation adds to the relaxation times' result was taken from a mesh of 9,261 wavevectors, and the tunnelling between branches was added."], "known_error": "This method missed our pass mark against measurements at 300 K. For 11 impurities that give few free carriers, r²SCAN's added thermal resistivity is typically off by a factor of 1.6, either way, where the mark was 1.5. The worst three are off by 2.5 to 3, and the conductivity itself typically by 22%. Of 21 pairs of their samples that differ clearly, 15 are in the right order. A twelfth impurity gave no result. No oxide is in that check. It's much worse for dopants that give free carriers. For five in Si, 3C-SiC and GaN, the measured added resistivity is typically four times r²SCAN's, and can be far more, probably because the carriers' own scattering is left out. So these values aren't those of a crystal with that many free carriers. The change in the force constants is cut off beyond the nearest atoms, in every method alike. Against r²SCAN's own forces for a frozen sound wave, on ten dopants, that put the bonds' part of the scattering off by about 10% in the middle of the acoustic band, and by a typical factor of 1.5 (2.7 at worst) at the lowest frequencies tested, either way. Against published calculations of 12 defects, r²SCAN's added resistivity is within 40% for nine. For three shallow dopants it's about two to four times smaller than theirs, which we haven't explained."}, "results": {"r²SCAN": {"mean_conductivity_at_300_K_without_free_carriers_W_per_m_K": {"pure": 50.4, "1e17 per cm³": 50.4, "1e18 per cm³": 50.3, "1e19 per cm³": 49.7, "1e20 per cm³": 45.2, "1e21 per cm³": 30.0}, "defects_per_cm3_that_lower_it_by": {"a tenth": 9.6e+19, "half": "over 1e21"}, "with_1e20_defects_per_cm3": {"fall_at_300_K_percent": 10, "added_thermal_resistivity_at_300_K_m_K_per_kW": 2.3, "conductivity_at_300_K_with_part_of_the_scattering_W_per_m_K": {"the change of mass alone": 45.7, "the change of the bonds alone": 46.7}, "other_conductivities_W_per_m_K": {"at 200 K": {"pure": 81.8, "with_defects": 69.9}, "at 400 K": {"pure": 36.0, "with_defects": 33.3}, "at 600 K": {"pure": 22.3, "with_defects": 21.3}, "with boundaries that limit free paths to 20 nm, at 300 K": {"pure": 19.7, "with_defects": 18.1}, "with boundaries that limit free paths to 100 nm, at 300 K": {"pure": 32.9, "with_defects": 29.3}, "with boundaries that limit free paths to 1000 nm, at 300 K": {"pure": 44.2, "with_defects": 39.3}}, "below_which_half_of_the_heat_is_carried_by_relaxation_times_at_300_K": {"frequency_THz": {"pure": 6.9}, "free_path_nm": {"pure": 33}}, "mean_scattering_rates_of_phonons_at_300_K_per_ns": {"2 THz": {"by_the_defects": 0.079, "by_their_mass_alone": 0.072, "by_their_bonds_alone": 0.05, "in_the_pure_crystal": 55}, "3 THz": {"by_the_defects": 0.28, "by_their_mass_alone": 0.45, "by_their_bonds_alone": 0.23, "in_the_pure_crystal": 140}, "4 THz": {"by_the_defects": 0.81, "by_their_mass_alone": 2.0, "by_their_bonds_alone": 0.74, "in_the_pure_crystal": 300}, "6 THz": {"by_the_defects": 13, "by_their_mass_alone": 34, "by_their_bonds_alone": 3.4, "in_the_pure_crystal": 330}, "8 THz": {"by_the_defects": 64, "by_their_mass_alone": 51, "by_their_bonds_alone": 21, "in_the_pure_crystal": 370}, "12 THz": {"by_the_defects": 110, "by_their_mass_alone": 14, "by_their_bonds_alone": 120, "in_the_pure_crystal": 540}}}, "lowest_resonance": {"frequency_THz": 11}, "the_guest's_neighbours": [{"to": "6 O", "distance_Å": 2.1, "stretching_constant_eV_per_Å2": 4.1}], "Mg's_neighbours_in_the_pure_crystal": [{"to": "6 O", "distance_Å": 2.1, "stretching_constant_eV_per_Å2": 1.4}], "principal_stiffnesses_against_moving_that_atom_alone_eV_per_Å2": {"Sc": [20.6, 20.6, 20.6], "Mg in the pure crystal": [12.3, 12.3, 12.3]}}, "HSE06": {"mean_conductivity_at_300_K_without_free_carriers_W_per_m_K": {"pure": 51.2, "1e17 per cm³": 51.2, "1e18 per cm³": 51.2, "1e19 per cm³": 50.6, "1e20 per cm³": 45.9, "1e21 per cm³": 30.5}, "defects_per_cm3_that_lower_it_by": {"a tenth": 9.5e+19, "half": "over 1e21"}, "with_1e20_defects_per_cm3": {"fall_at_300_K_percent": 10, "added_thermal_resistivity_at_300_K_m_K_per_kW": 2.3, "conductivity_at_300_K_with_part_of_the_scattering_W_per_m_K": {"the change of mass alone": 46.5, "the change of the bonds alone": 47.4}, "other_conductivities_W_per_m_K": {"at 200 K": {"pure": 83.3, "with_defects": 71.2}, "at 400 K": {"pure": 36.7, "with_defects": 33.9}, "at 600 K": {"pure": 22.6, "with_defects": 21.6}, "with boundaries that limit free paths to 20 nm, at 300 K": {"pure": 19.8, "with_defects": 18.1}, "with boundaries that limit free paths to 100 nm, at 300 K": {"pure": 33.2, "with_defects": 29.5}, "with boundaries that limit free paths to 1000 nm, at 300 K": {"pure": 44.8, "with_defects": 39.7}}, "below_which_half_of_the_heat_is_carried_by_relaxation_times_at_300_K": {"frequency_THz": {"pure": 6.8}, "free_path_nm": {"pure": 34}}, "mean_scattering_rates_of_phonons_at_300_K_per_ns": {"2 THz": {"by_the_defects": 0.062, "by_their_mass_alone": 0.074, "by_their_bonds_alone": 0.032, "in_the_pure_crystal": 53}, "3 THz": {"by_the_defects": 0.23, "by_their_mass_alone": 0.46, "by_their_bonds_alone": 0.18, "in_the_pure_crystal": 130}, "4 THz": {"by_the_defects": 0.74, "by_their_mass_alone": 2.0, "by_their_bonds_alone": 0.65, "in_the_pure_crystal": 290}, "6 THz": {"by_the_defects": 13, "by_their_mass_alone": 35, "by_their_bonds_alone": 3.2, "in_the_pure_crystal": 330}, "8 THz": {"by_the_defects": 63, "by_their_mass_alone": 50, "by_their_bonds_alone": 22, "in_the_pure_crystal": 370}, "12 THz": {"by_the_defects": 120, "by_their_mass_alone": 14, "by_their_bonds_alone": 130, "in_the_pure_crystal": 540}}}, "lowest_resonance": {"frequency_THz": 11}, "the_guest's_neighbours": [{"to": "6 O", "distance_Å": 2.09, "stretching_constant_eV_per_Å2": 3.9}], "Mg's_neighbours_in_the_pure_crystal": [{"to": "6 O", "distance_Å": 2.1, "stretching_constant_eV_per_Å2": 1.3}], "principal_stiffnesses_against_moving_that_atom_alone_eV_per_Å2": {"Sc": [20.9, 20.9, 20.9], "Mg in the pure crystal": [12.3, 12.3, 12.3]}}, "PBEsol": {"mean_conductivity_at_300_K_without_free_carriers_W_per_m_K": {"pure": 50.5, "1e17 per cm³": 50.5, "1e18 per cm³": 50.5, "1e19 per cm³": 49.8, "1e20 per cm³": 44.9, "1e21 per cm³": 28.9}, "defects_per_cm3_that_lower_it_by": {"a tenth": 8.6e+19, "half": "over 1e21"}, "with_1e20_defects_per_cm3": {"fall_at_300_K_percent": 11, "added_thermal_resistivity_at_300_K_m_K_per_kW": 2.5, "conductivity_at_300_K_with_part_of_the_scattering_W_per_m_K": {"the change of mass alone": 45.7, "the change of the bonds alone": 46.7}, "other_conductivities_W_per_m_K": {"at 200 K": {"pure": 81.1, "with_defects": 68.3}, "at 400 K": {"pure": 36.2, "with_defects": 33.2}, "at 600 K": {"pure": 22.3, "with_defects": 21.2}, "with boundaries that limit free paths to 20 nm, at 300 K": {"pure": 20.0, "with_defects": 18.3}, "with boundaries that limit free paths to 100 nm, at 300 K": {"pure": 33.5, "with_defects": 29.6}, "with boundaries that limit free paths to 1000 nm, at 300 K": {"pure": 44.8, "with_defects": 39.4}}, "below_which_half_of_the_heat_is_carried_by_relaxation_times_at_300_K": {"frequency_THz": {"pure": 6.9}, "free_path_nm": {"pure": 30}}, "mean_scattering_rates_of_phonons_at_300_K_per_ns": {"2 THz": {"by_the_defects": 0.074, "by_their_mass_alone": 0.08, "by_their_bonds_alone": 0.037, "in_the_pure_crystal": 55}, "3 THz": {"by_the_defects": 0.28, "by_their_mass_alone": 0.51, "by_their_bonds_alone": 0.19, "in_the_pure_crystal": 150}, "4 THz": {"by_the_defects": 0.93, "by_their_mass_alone": 2.2, "by_their_bonds_alone": 0.62, "in_the_pure_crystal": 290}, "6 THz": {"by_the_defects": 20, "by_their_mass_alone": 40, "by_their_bonds_alone": 3.0, "in_the_pure_crystal": 310}, "8 THz": {"by_the_defects": 60, "by_their_mass_alone": 42, "by_their_bonds_alone": 26, "in_the_pure_crystal": 350}, "12 THz": {"by_the_defects": 120, "by_their_mass_alone": 14, "by_their_bonds_alone": 120, "in_the_pure_crystal": 550}}}, "lowest_resonance": {"frequency_THz": 11}, "the_guest's_neighbours": [{"to": "6 O", "distance_Å": 2.1, "stretching_constant_eV_per_Å2": 3.6}], "Mg's_neighbours_in_the_pure_crystal": [{"to": "6 O", "distance_Å": 2.1, "stretching_constant_eV_per_Å2": 1.3}], "principal_stiffnesses_against_moving_that_atom_alone_eV_per_Å2": {"Sc": [19.4, 19.4, 19.4], "Mg in the pure crystal": [11.8, 11.8, 11.8]}}}, "agreement": "At 300 K, 1e20 of these defects per cm³ lower the mean conductivity by 10% in r²SCAN, 10% in HSE06 and 11% in PBEsol. So the methods agree closely on the added resistivity, whose largest value is 1.11 times the smallest. Beside that of the Mg that it replaces, the guest's mean stiffness is 67% higher in r²SCAN, 70% higher in HSE06 and 65% higher in PBEsol. In every method the changes of mass and of the bonds scatter about equally. The lowest resonance is at 11 THz in r²SCAN, 11 THz in HSE06 and 11 THz in PBEsol.", "structure": {"host": {"cell_in_Å": {"r²SCAN": {"a": 4.193}, "HSE06": {"a": 4.197}, "PBEsol": {"a": 4.208}}, "sites_in_r²SCAN": [["Mg", "4a", 0.0, 0.0, 0.0], ["O", "4b", 0.5, 0.5, 0.5]], "starting_structure": "a measured one from the Crystallography Open Database"}, "the_guest's_place_in_r²SCAN_as_fractions_of_the_cell": [0.0, 0.0, 0.0], "nearby_atoms_in_r²SCAN_in_Å_from_the_guest_with_x_along_a_and_y_in_the_plane_of_a_and_b": [["Sc", 0.0, 0.0, 0.0], ["O", 0.0, 0.0, 2.1], ["O", 0.0, 2.1, 0.0], ["O", -2.1, 0.0, 0.0], ["O", 2.1, 0.0, 0.0], ["O", 0.0, -2.1, 0.0], ["O", 0.0, 0.0, -2.1], ["Mg", 2.13, 2.13, 0.0], ["Mg", -2.13, -2.13, 0.0], ["Mg", -2.13, 0.0, -2.13], ["Mg", 0.0, 2.13, -2.13], ["Mg", 2.13, 0.0, 2.13], ["Mg", 0.0, -2.13, 2.13], ["Mg", 2.13, -2.13, 0.0], ["Mg", 0.0, -2.13, -2.13], ["Mg", 2.13, 0.0, -2.13], ["Mg", -2.13, 2.13, 0.0], ["Mg", -2.13, 0.0, 2.13], ["Mg", 0.0, 2.13, 2.13]]}, "notes": {"on all the methods": ["These values are for this defect alone, spread at random, with no clusters or precipitates. The higher concentrations may be far more than the crystal can dissolve.", "A charged defect comes with free carriers or with other defects that balance its charge, and their own scattering is left out, as is any heat that carriers conduct. For a shallow dopant, the free carriers can scatter more than the dopant does.", "The charge's pull on the ions is included only within the supercell. In 16 tests in r²SCAN, carrying it on to 11 Å by Coulomb's law typically raised the added resistivity by about 10% (from −4 to +21%), so it's probably a little low here, unless other charges screen that pull. The rates at the lowest frequencies typically rose by half, and at most nearly threefold, while some others fell. In 56 more tests it moved the lowest resonance by over 10% in about a tenth, and at most by a factor of two.", "Spin–orbit coupling is left out.", "In r²SCAN, the added resistivity at 1e20 per cm³ changes by 0.74% without the finest mesh of wavevectors, by relaxation times, and by 3.8% if the second neighbours' own force constants come from the strain alone.", "The pure crystal's own force constants and scattering rates were calculated once beforehand, in 138 core-hours, which the runs below leave out.", "VASP prints its BRMIX warning once in a charged cell's first, rough run, since that starts from neutral atoms' density. That one is harmless."]}, "run_times": ["r²SCAN relaxation in VASP, 2 runs (64 to 216 atoms): 249 to 965 s each on 32 vCPUs (AMD EPYC, Intel Xeon).", "r²SCAN relaxation in VASP (64 atoms): 39 s on 16 vCPUs (Intel Xeon).", "r²SCAN force constants in VASP (64 atoms): 323 s on 16 vCPUs (AMD EPYC).", "the change in the force constants, and the supercell's stability, 4 runs: 1 to 2 s each on 4 vCPUs (AMD EPYC, Intel Xeon).", "r²SCAN force constants in VASP (216 atoms): 7,035 s on 32 vCPUs (AMD EPYC).", "the T-matrix, and the Boltzmann equation in phono3py, 3 runs: 259 to 473 s each on 16 vCPUs (AMD EPYC, Intel Xeon).", "the scattering's phase shifts, for any resonances, 3 runs: 64 to 73 s each on 16 vCPUs (Intel Xeon).", "HSE06 relaxation in VASP (64 atoms): 372 s on 16 vCPUs (AMD EPYC).", "HSE06 force constants in VASP (64 atoms): 1,125 s on 16 vCPUs (Intel Xeon).", "PBEsol relaxation in VASP (64 atoms): 65 s on 16 vCPUs (Intel Xeon).", "PBEsol force constants in VASP (64 atoms): 173 s on 16 vCPUs (AMD EPYC)."]}